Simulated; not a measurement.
{"material": "Ti₂Pd₃ on AlSb(001)", "family": "metallic compounds on III–V and II–VI semiconductors", "design": {"semiconductor": "AlSb", "face": "(001)", "contact": "Ti2Pd3"}, "name": "Ti₂Pd₃ on AlSb(001)", "semiconductor": "AlSb", "semiconductor_face": "(001)", "contact": "Ti2Pd3", "contact_structure": "relaxed from COD 1522188", "contact_space_group": "Cmcm", "spin": "none, so any magnetic order is left out", "terminating_element": null, "segregated_element": null, "method": "Periodic cells of alternating semiconductor and contact, each with two interfaces and its own orientation of the contact, which takes the strain. The learned potential PET-MAD chose each cell's endings and arrangement. Our DFT code then relaxed all but the semiconductor's middle in r²SCAN (PAW, 480 eV). A barrier joins r²SCAN's Fermi level to the bulk's HSE06 band edges through the electrostatic potential in that middle, with spin–orbit coupling in the valence edge. It and the interface energy are means of the cell's two interfaces. The interface energy is against the bulk semiconductor and the strained contact, whose strain energy is the learned potential's, at the chemical potentials given, which are in the middle of any range that is left free, and against the pure element for any added atoms. That with no reservoir has each cell at the potentials that favour it least, of those that the two crystals allow. A relaxation has settled once its forces are under 0.12 eV/Å and the next step promises under 0.03 eV, or once they are under 0.35 eV/Å and two steps have gained under 0.03 eV.", "check_against_measurements": {"summary": "This method failed its comparison with measurements on such contacts. Against 47 published barriers of cleanly laid contacts on III–V crystals, nearly all pure metals and two on an antimony-covered face, it was 0.30 eV off (root mean square), and 0.19 eV too low on average. The difference between two contacts on one crystal was 0.22 eV off, which is worse than the 0.17 eV of predicting none, though the difference between two semiconductors under one metal did beat that. These compounds, the ordered alloys and interface energies are unchecked. So these values are this method's, and aren't known to be a real contact's.", "properties": {}}, "notes": ["every interface is clean and at 0 K; the search lets the outer 3 to 4 Å of each crystal mix, which for a reactive metal can take up most or all of the contact, as that may be only 11 Å thick", "the search is short and can miss the lowest arrangement, and the barriers have no image lowering or band bending", "the k-mesh is shifted to leave out the zone's centre, so states at a band's very edge aren't sampled; a negative barrier means that the Fermi level lies in the band, and its size is rough", "VASP supplied the band edges' small steps from the k-mesh to the true extrema, and the spin–orbit shift"], "caution": "Some of these results are doubtful; see the notes after them.", "electron_barrier_eV": 1.04, "hole_barrier_eV": 0.53, "hse06_band_gap_eV": 1.57, "interface_energy_J_per_m2": 0.13, "interface_energy_with_no_reservoir_J_per_m2": 0.74, "values_are": "means over the cells", "cells_without_a_result": 0, "barrier_standard_error_eV": 0.08, "barrier_standard_error_is": "from the 0.14 eV by which such a contact's cells usually scatter", "chemical_potentials_against_the_elements_eV": {"Al": -0.27, "Sb": -0.27, "Ti": -0.79, "Pd": -0.52}, "cells": [{"contact_face": "(001)", "contact_strains_percent": [-1.8, -3.3], "area_angstrom2": 95.5, "formula": "Al39Pd52Sb36Ti29", "electron_barrier_eV": 0.94, "hole_barrier_eV": 0.63, "interface_energy_J_per_m2": 0.25, "rough_electron_barriers_at_the_semiconductors_upper_and_lower_faces_from_the_field_in_its_middle_eV": [1.01, 0.87], "depth_of_the_deepest_atom_whose_bonding_differs_from_the_bulks_angstrom": 4.7, "k_mesh": [4, 4, 1], "largest_force_eV_per_angstrom": 0.07, "relaxation_settled": true, "thickest_mixed_layer_angstrom": 2.8, "contact_atoms": 81, "contact_atoms_over_3.6_angstrom_from_the_semiconductors": 35, "structure_from_the_learned_potential": {"lattice_angstrom": [[4.37, 8.74, 0.0], [-8.74, 4.37, 0.0], [-2.028, 2.453, 35.098]], "species": ["Pd", "Ti", "Pd", "Pd", "Pd", "Pd", "Pd", "Pd", "Ti", "Ti", "Ti", "Ti", "Ti", "Pd", "Pd", "Al", "Al", "Al", "Al", "Pd", "Pd", "Pd", "Pd", "Sb", "Pd", "Pd", "Al", "Pd", "Ti", "Pd", "Al", "Sb", "Sb", "Sb", "Ti", "Sb", "Al", "Al", "Al", "Al", "Al", "Sb", "Sb", "Sb", "Sb", "Sb", "Al", "Al", "Al", "Al", "Al", "Sb", "Sb", "Sb", "Sb", "Sb", "Al", "Al", "Al", "Al", "Al", "Sb", "Sb", "Sb", "Sb", "Sb", "Al", "Al", "Al", "Al", "Al", "Sb", "Sb", "Sb", "Sb", "Sb", "Al", "Al", "Al", "Al", "Al", "Sb", "Sb", "Sb", "Sb", "Sb", "Al", "Al", "Al", "Al", "Al", "Sb", "Sb", "Sb", "Sb", "Sb", "Sb", "Pd", "Ti", "Ti", "Pd", "Ti", "Pd", "Pd", "Pd", "Al", "Pd", "Al", "Al", "Pd", "Pd", "Pd", "Pd", "Pd", "Pd", "Pd", "Ti", "Ti", "Ti", "Pd", "Ti", "Ti", "Pd", "Pd", "Pd", "Ti", "Pd", "Pd", "Pd", "Ti", "Ti", "Ti", "Pd", "Pd", "Pd", "Ti", "Ti", "Ti", "Pd", "Pd", "Pd", "Ti", "Ti", "Ti", "Ti", "Ti", "Ti", "Pd", "Pd", "Pd", "Pd", "Pd", "Pd", "Pd", "Pd", "Pd"], "cartesian_positions_angstrom": [[-4.45, 11.685, -15.02], [-2.697, 6.54, -14.774], [0.858, 10.552, -15.003], [-0.0, 5.858, -15.153], [-5.291, 6.979, -14.922], [-4.473, 4.362, -14.931], [-0.92, 8.446, -14.982], [0.77, 3.239, -14.956], [1.66, 8.036, -14.832], [-1.731, 10.934, -14.805], [-7.138, 5.141, -14.787], [2.565, 5.126, -14.751], [-1.762, 3.709, -14.57], [-3.565, 9.056, -14.497], [-0.923, 1.167, -14.289], [-4.934, 5.81, -12.734], [-0.483, 7.203, -12.828], [-3.969, 2.879, -12.715], [0.342, 4.412, -12.656], [1.886, 6.467, -12.554], [-2.36, 5.33, -12.445], [-6.36, 3.782, -12.599], [1.203, 9.161, -12.58], [-4.066, 10.616, -12.383], [-1.532, 9.671, -12.419], [-5.506, 8.33, -12.367], [-3.096, 7.722, -12.217], [-7.552, 6.398, -12.348], [3.894, 8.803, -12.067], [-1.577, 2.663, -11.901], [-6.656, 7.934, -10.226], [-6.598, 5.003, -10.136], [2.104, 9.212, -10.068], [-2.163, 4.455, -9.935], [-4.139, 6.511, -9.931], [-2.212, 8.76, -9.879], [-4.61, 8.796, -8.585], [0.17, 4.316, -8.596], [-0.031, 0.084, -8.561], [-4.43, 4.255, -8.442], [0.024, 8.668, -8.46], [-4.394, 2.115, -6.921], [-4.347, 6.554, -6.96], [-4.404, 10.964, -7.024], [-0.004, 2.205, -6.937], [0.041, 6.476, -6.967], [2.185, 6.555, -5.408], [-2.185, 2.185, -5.408], [-2.185, 6.555, -5.408], [-2.185, 10.925, -5.408], [-6.555, 6.555, -5.408], [2.185, 8.74, -3.863], [-2.185, 4.37, -3.863], [-2.185, 8.74, -3.863], [-6.555, 4.37, -3.863], [2.185, 4.37, -3.863], [-4.37, 8.74, -2.318], [0.0, 0.0, -2.318], [0.0, 4.37, -2.318], [0.0, 8.74, -2.318], [-4.37, 4.37, -2.318], [-4.37, 10.925, -0.772], [0.0, 2.185, -0.772], [0.0, 6.555, -0.772], [-4.37, 2.185, -0.772], [-4.37, 6.555, -0.772], [-2.185, 6.555, 0.772], [-2.185, 10.925, 0.772], [-6.555, 6.555, 0.772], [2.185, 6.555, 0.772], [-2.185, 2.185, 0.772], [-2.185, 8.74, 2.318], [-6.555, 4.37, 2.318], [2.185, 4.37, 2.318], [2.185, 8.74, 2.318], [-2.185, 4.37, 2.318], [0.0, 4.37, 3.863], [0.0, 8.74, 3.863], [-4.37, 4.37, 3.863], [-4.37, 8.74, 3.863], [-4.37, 13.11, 3.863], [0.0, 6.555, 5.408], [-4.37, 2.185, 5.408], [-4.37, 6.555, 5.408], [-4.37, 10.925, 5.408], [0.0, 2.185, 5.408], [-6.563, 6.667, 6.911], [2.22, 6.551, 7.008], [-2.191, 2.15, 6.984], [-2.186, 6.541, 6.996], [-2.208, 10.773, 6.943], [-6.968, 4.365, 8.181], [-1.787, 4.346, 8.474], [-2.662, 8.653, 8.632], [-6.349, 8.748, 8.609], [2.888, 8.756, 8.571], [0.162, 10.839, 9.642], [-5.559, 4.417, 10.402], [-0.255, 3.433, 10.617], [-8.172, 4.955, 10.649], [3.472, 7.241, 10.812], [-4.487, 9.01, 10.771], [-1.24, 6.222, 10.588], [-2.831, 3.9, 10.933], [1.455, 5.302, 10.932], [-2.685, 11.174, 10.806], [-1.399, 9.011, 10.968], [0.806, 7.753, 11.152], [-3.798, 6.209, 11.156], [2.342, 9.893, 11.123], [-6.362, 7.016, 11.045], [-5.08, 2.843, 12.63], [-0.775, 4.442, 12.87], [-5.131, 10.207, 13.151], [-3.386, 12.348, 13.02], [0.164, 1.866, 12.933], [-1.643, 6.976, 12.991], [-5.944, 5.406, 13.006], [-2.545, 2.521, 13.302], [0.956, 6.506, 13.394], [1.793, 4.014, 13.183], [2.79, 8.412, 13.319], [-3.434, 4.976, 13.446], [-4.335, 7.603, 13.385], [0.136, 9.098, 13.421], [-2.601, 9.791, 13.206], [2.034, 9.723, 15.682], [-6.543, 6.811, 15.206], [-2.186, 8.312, 15.298], [-8.264, 4.756, 15.505], [-3.883, 6.184, 15.724], [0.417, 7.619, 15.648], [-3.026, 3.628, 15.799], [1.293, 4.991, 15.641], [-3.103, 10.91, 15.461], [-0.467, 3.126, 15.429], [-4.854, 8.986, 15.639], [-0.495, 10.514, 15.486], [2.996, 7.159, 15.617], [-5.661, 4.228, 15.27], [-1.331, 5.719, 15.304], [-2.568, 2.499, 18.028], [1.805, 3.848, 17.868], [-2.574, 9.699, 17.764], [2.769, 8.321, 17.954], [-6.0, 5.437, 17.766], [-1.658, 6.852, 17.792], [-3.429, 12.323, 17.811], [-3.415, 4.975, 18.254], [0.942, 6.488, 17.942], [0.079, 1.762, 18.181], [-4.304, 7.552, 18.215], [0.16, 9.071, 18.056], [-0.768, 4.337, 17.732], [-5.142, 10.181, 18.087], [-0.777, 11.623, 17.777]]}, "structure_relaxed_in_r2scan": {"lattice_angstrom": [[4.37, 8.74, 0.0], [-8.74, 4.37, 0.0], [-2.03, 2.449, 35.067]], "species": ["Pd", "Ti", "Pd", "Pd", "Pd", "Pd", "Pd", "Pd", "Ti", "Ti", "Ti", "Ti", "Ti", "Pd", "Pd", "Al", "Al", "Al", "Al", "Pd", "Pd", "Pd", "Pd", "Sb", "Pd", "Pd", "Al", "Pd", "Ti", "Pd", "Al", "Sb", "Sb", "Sb", "Ti", "Sb", "Al", "Al", "Al", "Al", "Al", "Sb", "Sb", "Sb", "Sb", "Sb", "Al", "Al", "Al", "Al", "Al", "Sb", "Sb", "Sb", "Sb", "Sb", "Al", "Al", "Al", "Al", "Al", "Sb", "Sb", "Sb", "Sb", "Sb", "Al", "Al", "Al", "Al", "Al", "Sb", "Sb", "Sb", "Sb", "Sb", "Al", "Al", "Al", "Al", "Al", "Sb", "Sb", "Sb", "Sb", "Sb", "Al", "Al", "Al", "Al", "Al", "Sb", "Sb", "Sb", "Sb", "Sb", "Sb", "Pd", "Ti", "Ti", "Pd", "Ti", "Pd", "Pd", "Pd", "Al", "Pd", "Al", "Al", "Pd", "Pd", "Pd", "Pd", "Pd", "Pd", "Pd", "Ti", "Ti", "Ti", "Pd", "Ti", "Ti", "Pd", "Pd", "Pd", "Ti", "Pd", "Pd", "Pd", "Ti", "Ti", "Ti", "Pd", "Pd", "Pd", "Ti", "Ti", "Ti", "Pd", "Pd", "Pd", "Ti", "Ti", "Ti", "Ti", "Ti", "Ti", "Pd", "Pd", "Pd", "Pd", "Pd", "Pd", "Pd", "Pd", "Pd"], "cartesian_positions_angstrom": [[-4.45, 11.708, -14.952], [-2.704, 6.542, -14.779], [0.829, 10.561, -14.991], [-0.024, 5.851, -15.154], [-5.325, 6.97, -14.89], [-4.463, 4.37, -14.976], [-0.927, 8.443, -14.951], [0.761, 3.256, -14.906], [1.656, 8.041, -14.831], [-1.75, 10.958, -14.748], [-7.145, 5.137, -14.764], [2.561, 5.149, -14.727], [-1.785, 3.722, -14.575], [-3.584, 9.064, -14.52], [-0.945, 1.18, -14.324], [-4.9, 5.787, -12.734], [-0.471, 7.185, -12.841], [-3.989, 2.885, -12.715], [0.337, 4.415, -12.65], [1.907, 6.467, -12.537], [-2.307, 5.333, -12.447], [-6.368, 3.794, -12.548], [1.187, 9.163, -12.581], [-4.064, 10.612, -12.36], [-1.532, 9.678, -12.388], [-5.5, 8.315, -12.364], [-3.083, 7.74, -12.253], [-7.534, 6.399, -12.333], [3.88, 8.807, -12.147], [-1.591, 2.647, -11.947], [-6.656, 7.994, -10.232], [-6.612, 5.062, -10.091], [2.148, 9.174, -10.056], [-2.142, 4.448, -9.945], [-4.141, 6.488, -10.032], [-2.246, 8.686, -9.835], [-4.619, 8.784, -8.558], [0.183, 4.336, -8.585], [-0.036, 0.079, -8.529], [-4.39, 4.282, -8.41], [0.029, 8.65, -8.486], [-4.397, 2.102, -6.943], [-4.356, 6.559, -6.937], [-4.402, 10.954, -7.012], [-0.002, 2.217, -6.932], [0.041, 6.483, -6.952], [2.185, 6.555, -5.408], [-2.185, 2.185, -5.408], [-2.185, 6.555, -5.408], [-2.185, 10.925, -5.408], [-6.555, 6.555, -5.408], [2.185, 8.74, -3.863], [-2.185, 4.37, -3.863], [-2.185, 8.74, -3.863], [-6.555, 4.37, -3.863], [2.185, 4.37, -3.863], [-4.37, 8.74, -2.318], [0.0, 0.0, -2.318], [0.0, 4.37, -2.318], [0.0, 8.74, -2.318], [-4.37, 4.37, -2.318], [-4.37, 10.925, -0.772], [0.0, 2.185, -0.772], [0.0, 6.555, -0.772], [-4.37, 2.185, -0.772], [-4.37, 6.555, -0.772], [-2.185, 6.555, 0.772], [-2.185, 10.925, 0.772], [-6.555, 6.555, 0.772], [2.185, 6.555, 0.772], [-2.185, 2.185, 0.772], [-2.185, 8.74, 2.318], [-6.555, 4.37, 2.318], [2.185, 4.37, 2.318], [2.185, 8.74, 2.318], [-2.185, 4.37, 2.318], [0.0, 4.37, 3.863], [0.0, 8.74, 3.863], [-4.37, 4.37, 3.863], [-4.37, 8.74, 3.863], [-4.37, 13.11, 3.863], [0.0, 6.555, 5.408], [-4.37, 2.185, 5.408], [-4.37, 6.555, 5.408], [-4.37, 10.925, 5.408], [0.0, 2.185, 5.408], [-6.554, 6.675, 6.919], [2.211, 6.539, 7.035], [-2.198, 2.162, 7.017], [-2.185, 6.563, 6.996], [-2.204, 10.8, 6.947], [-6.951, 4.388, 8.194], [-1.731, 4.372, 8.46], [-2.64, 8.677, 8.606], [-6.346, 8.726, 8.635], [2.937, 8.747, 8.548], [0.21, 10.804, 9.698], [-5.532, 4.412, 10.4], [-0.238, 3.468, 10.601], [-8.149, 4.948, 10.676], [3.478, 7.266, 10.808], [-4.453, 9.012, 10.728], [-1.222, 6.21, 10.641], [-2.797, 3.912, 10.931], [1.477, 5.328, 10.965], [-2.688, 11.182, 10.822], [-1.409, 8.993, 10.959], [0.808, 7.782, 11.177], [-3.795, 6.221, 11.122], [2.426, 9.915, 11.104], [-6.365, 7.028, 11.051], [-5.096, 2.839, 12.614], [-0.774, 4.434, 12.899], [-5.135, 10.205, 13.13], [-3.394, 12.352, 13.057], [0.175, 1.874, 12.973], [-1.643, 6.986, 13.002], [-5.954, 5.41, 12.995], [-2.572, 2.514, 13.261], [0.95, 6.521, 13.394], [1.784, 4.025, 13.188], [2.782, 8.42, 13.302], [-3.455, 4.988, 13.398], [-4.338, 7.611, 13.357], [0.121, 9.101, 13.415], [-2.615, 9.786, 13.209], [2.054, 9.726, 15.657], [-6.562, 6.798, 15.215], [-2.257, 8.288, 15.329], [-8.273, 4.753, 15.518], [-3.91, 6.157, 15.676], [0.405, 7.628, 15.636], [-3.048, 3.604, 15.737], [1.294, 4.994, 15.621], [-3.117, 10.891, 15.489], [-0.484, 3.15, 15.448], [-4.873, 8.982, 15.6], [-0.504, 10.491, 15.488], [2.986, 7.173, 15.588], [-5.691, 4.21, 15.246], [-1.358, 5.72, 15.331], [-2.555, 2.494, 18.003], [1.801, 3.881, 17.868], [-2.57, 9.726, 17.785], [2.768, 8.348, 17.95], [-6.002, 5.442, 17.776], [-1.644, 6.848, 17.804], [-3.412, 12.346, 17.838], [-3.418, 4.992, 18.181], [0.943, 6.504, 17.948], [0.094, 1.774, 18.142], [-4.279, 7.571, 18.151], [0.167, 9.084, 18.008], [-0.757, 4.341, 17.775], [-5.129, 10.186, 18.014], [-0.77, 11.623, 17.771]]}}, {"contact_face": "(100)", "contact_strains_percent": [-4.9, -6.9], "area_angstrom2": 38.2, "formula": "Al17Pd31Sb15Ti16", "electron_barrier_eV": 1.09, "hole_barrier_eV": 0.48, "interface_energy_J_per_m2": -0.06, "rough_electron_barriers_at_the_semiconductors_upper_and_lower_faces_from_the_field_in_its_middle_eV": [0.9, 1.29], "depth_of_the_deepest_atom_whose_bonding_differs_from_the_bulks_angstrom": 4.7, "k_mesh": [4, 4, 1], "largest_force_eV_per_angstrom": 0.073, "relaxation_settled": true, "thickest_mixed_layer_angstrom": 1.2, "contact_atoms": 47, "contact_atoms_over_3.6_angstrom_from_the_semiconductors": 29, "structure_from_the_learned_potential": {"lattice_angstrom": [[4.37, 4.37, 0.0], [-4.37, 4.37, 0.0], [0.206, 2.214, 41.58]], "species": ["Pd", "Pd", "Pd", "Pd", "Ti", "Ti", "Ti", "Ti", "Pd", "Pd", "Pd", "Al", "Pd", "Pd", "Sb", "Al", "Al", "Sb", "Sb", "Al", "Al", "Sb", "Sb", "Al", "Al", "Sb", "Sb", "Al", "Al", "Sb", "Sb", "Al", "Al", "Sb", "Sb", "Al", "Al", "Sb", "Sb", "Al", "Al", "Sb", "Sb", "Pd", "Pd", "Al", "Al", "Pd", "Pd", "Pd", "Pd", "Ti", "Ti", "Ti", "Ti", "Pd", "Pd", "Pd", "Pd", "Pd", "Pd", "Pd", "Pd", "Ti", "Ti", "Ti", "Ti", "Pd", "Pd", "Pd", "Pd", "Ti", "Ti", "Ti", "Ti", "Pd", "Pd", "Pd", "Pd"], "cartesian_positions_angstrom": [[-4.25, 4.327, -14.139], [-0.155, 4.385, -14.148], [-2.183, 6.395, -14.146], [-2.236, 2.272, -14.096], [2.164, 4.332, -13.036], [-0.015, 6.544, -12.675], [-0.035, 2.171, -12.754], [-2.202, 4.311, -12.502], [4.149, 4.412, -11.261], [2.145, 2.262, -11.255], [0.191, 4.378, -11.266], [2.173, 6.109, -10.889], [-0.159, 2.257, -9.566], [0.106, 6.612, -9.6], [-2.199, 4.41, -9.534], [3.492, 4.373, -8.594], [0.857, 4.38, -8.591], [-0.002, 2.162, -6.917], [0.002, 6.548, -6.927], [-2.185, 2.185, -5.408], [2.185, 2.185, -5.408], [-2.185, 4.37, -3.863], [2.185, 4.37, -3.863], [0.0, 0.0, -2.318], [0.0, 4.37, -2.318], [0.0, 2.185, -0.772], [0.0, 6.555, -0.772], [2.185, 6.555, 0.772], [2.185, 2.185, 0.772], [-2.185, 4.37, 2.318], [2.185, 4.37, 2.318], [0.0, 0.0, 3.863], [0.0, 4.37, 3.863], [0.0, 2.185, 5.408], [0.0, 6.555, 5.408], [-2.183, 2.189, 6.945], [2.186, 2.179, 6.945], [2.086, 4.369, 8.485], [-2.277, 4.367, 8.511], [4.225, 4.368, 10.044], [-0.124, 4.369, 10.061], [0.682, 2.194, 11.371], [0.674, 6.547, 11.382], [4.134, 4.374, 12.625], [-0.115, 4.362, 12.791], [-1.704, 2.226, 13.158], [-1.713, 6.495, 13.162], [0.328, 6.637, 14.594], [0.341, 2.104, 14.604], [-2.14, 4.369, 14.688], [2.414, 4.345, 14.726], [0.148, 4.368, 15.957], [-4.192, 4.362, 16.349], [-1.968, 2.169, 16.21], [-1.97, 6.547, 16.266], [0.18, 2.292, 17.59], [0.23, 6.45, 17.597], [2.245, 4.387, 17.599], [-1.905, 4.334, 17.61], [-1.981, 2.177, 19.438], [-1.987, 6.544, 19.336], [0.18, 4.363, 19.51], [-4.191, 4.375, 19.272], [-2.054, 4.394, 20.823], [2.425, 4.324, 20.806], [0.229, 2.124, 20.821], [0.161, 6.604, 20.806], [0.199, 4.379, 22.394], [-4.214, 4.366, 22.655], [-1.999, 2.153, 22.387], [-1.981, 6.57, 22.616], [-1.963, 4.312, 24.184], [2.328, 4.412, 24.241], [0.137, 2.223, 24.2], [0.238, 6.513, 24.216], [-1.992, 2.194, 25.746], [-2.004, 6.527, 25.515], [0.162, 4.37, 25.706], [-4.169, 4.378, 25.595]]}, "structure_relaxed_in_r2scan": {"lattice_angstrom": [[4.37, 4.37, 0.0], [-4.37, 4.37, 0.0], [0.243, 2.201, 41.671]], "species": ["Pd", "Pd", "Pd", "Pd", "Ti", "Ti", "Ti", "Ti", "Pd", "Pd", "Pd", "Al", "Pd", "Pd", "Sb", "Al", "Al", "Sb", "Sb", "Al", "Al", "Sb", "Sb", "Al", "Al", "Sb", "Sb", "Al", "Al", "Sb", "Sb", "Al", "Al", "Sb", "Sb", "Al", "Al", "Sb", "Sb", "Al", "Al", "Sb", "Sb", "Pd", "Pd", "Al", "Al", "Pd", "Pd", "Pd", "Pd", "Ti", "Ti", "Ti", "Ti", "Pd", "Pd", "Pd", "Pd", "Pd", "Pd", "Pd", "Pd", "Ti", "Ti", "Ti", "Ti", "Pd", "Pd", "Pd", "Pd", "Ti", "Ti", "Ti", "Ti", "Pd", "Pd", "Pd", "Pd"], "cartesian_positions_angstrom": [[-4.281, 4.351, -14.144], [-0.088, 4.395, -14.15], [-2.167, 6.448, -14.141], [-2.21, 2.261, -14.091], [2.182, 4.344, -12.958], [0.023, 6.574, -12.631], [-0.029, 2.2, -12.681], [-2.183, 4.351, -12.529], [4.25, 4.445, -11.255], [2.174, 2.251, -11.246], [0.122, 4.426, -11.258], [2.191, 6.0, -10.798], [-0.16, 2.275, -9.558], [0.158, 6.641, -9.575], [-2.188, 4.348, -9.561], [3.507, 4.367, -8.526], [0.872, 4.368, -8.531], [0.005, 2.123, -6.902], [-0.005, 6.492, -6.909], [-2.185, 2.185, -5.408], [2.185, 2.185, -5.408], [-2.185, 4.37, -3.863], [2.185, 4.37, -3.863], [0.0, 0.0, -2.318], [0.0, 4.37, -2.318], [0.0, 2.185, -0.772], [0.0, 6.555, -0.772], [2.185, 6.555, 0.772], [2.185, 2.185, 0.772], [-2.185, 4.37, 2.318], [2.185, 4.37, 2.318], [0.0, 0.0, 3.863], [0.0, 4.37, 3.863], [0.0, 2.185, 5.408], [0.0, 6.555, 5.408], [-2.186, 2.186, 6.938], [2.184, 2.181, 6.939], [2.072, 4.368, 8.474], [-2.288, 4.368, 8.485], [4.227, 4.365, 10.012], [-0.136, 4.37, 10.039], [0.709, 2.174, 11.364], [0.704, 6.56, 11.376], [4.047, 4.376, 12.568], [-0.249, 4.358, 12.61], [-1.692, 2.193, 13.183], [-1.714, 6.538, 13.196], [0.428, 6.564, 14.422], [0.415, 2.167, 14.481], [-1.949, 4.372, 14.765], [2.447, 4.355, 14.776], [0.265, 4.377, 16.117], [-4.099, 4.355, 16.175], [-1.922, 2.179, 16.243], [-1.899, 6.551, 16.286], [0.245, 2.202, 17.607], [0.285, 6.527, 17.65], [2.424, 4.384, 17.661], [-1.888, 4.344, 17.65], [-1.908, 2.187, 19.51], [-1.94, 6.541, 19.413], [0.254, 4.345, 19.52], [-4.102, 4.371, 19.412], [-1.979, 4.408, 20.883], [2.497, 4.317, 20.854], [0.302, 2.126, 20.899], [0.213, 6.595, 20.861], [0.268, 4.375, 22.41], [-4.137, 4.364, 22.792], [-1.945, 2.162, 22.403], [-1.926, 6.574, 22.762], [-1.895, 4.322, 24.289], [2.378, 4.423, 24.323], [0.193, 2.24, 24.301], [0.299, 6.513, 24.315], [-1.936, 2.194, 25.797], [-1.945, 6.542, 25.622], [0.226, 4.38, 25.765], [-4.119, 4.387, 25.663]]}}, {"contact_face": "(100)", "contact_strains_percent": [6.3, 4.1], "area_angstrom2": 95.5, "formula": "Al40Pd58Sb43Ti32", "electron_barrier_eV": 1.09, "hole_barrier_eV": 0.49, "interface_energy_J_per_m2": 0.2, "rough_electron_barriers_at_the_semiconductors_upper_and_lower_faces_from_the_field_in_its_middle_eV": [1.02, 1.15], "k_mesh": [4, 4, 1], "largest_force_eV_per_angstrom": 0.068, "relaxation_settled": true, "thickest_mixed_layer_angstrom": 2.4, "contact_atoms": 90, "contact_atoms_over_3.6_angstrom_from_the_semiconductors": 50, "structure_from_the_learned_potential": {"lattice_angstrom": [[4.37, 8.74, 0.0], [-8.74, 4.37, 0.0], [-1.594, -4.451, 40.006]], "species": ["Pd", "Pd", "Pd", "Pd", "Pd", "Pd", "Pd", "Pd", "Ti", "Ti", "Ti", "Ti", "Ti", "Ti", "Ti", "Ti", "Pd", "Pd", "Pd", "Sb", "Pd", "Sb", "Sb", "Sb", "Pd", "Pd", "Al", "Pd", "Al", "Pd", "Al", "Pd", "Al", "Al", "Sb", "Sb", "Sb", "Sb", "Sb", "Al", "Al", "Al", "Al", "Al", "Sb", "Sb", "Sb", "Sb", "Sb", "Al", "Al", "Al", "Al", "Al", "Sb", "Sb", "Sb", "Sb", "Sb", "Al", "Al", "Al", "Al", "Al", "Sb", "Sb", "Sb", "Sb", "Sb", "Al", "Al", "Al", "Al", "Al", "Sb", "Sb", "Sb", "Sb", "Sb", "Al", "Al", "Al", "Al", "Al", "Sb", "Sb", "Sb", "Sb", "Sb", "Al", "Al", "Al", "Al", "Al", "Sb", "Sb", "Sb", "Sb", "Sb", "Al", "Al", "Al", "Al", "Al", "Pd", "Pd", "Sb", "Pd", "Sb", "Sb", "Sb", "Pd", "Pd", "Pd", "Pd", "Pd", "Pd", "Ti", "Ti", "Ti", "Ti", "Ti", "Ti", "Ti", "Ti", "Pd", "Pd", "Pd", "Pd", "Pd", "Pd", "Pd", "Pd", "Pd", "Pd", "Pd", "Pd", "Pd", "Pd", "Pd", "Pd", "Ti", "Ti", "Ti", "Ti", "Ti", "Ti", "Ti", "Ti", "Pd", "Pd", "Pd", "Pd", "Pd", "Pd", "Pd", "Pd", "Ti", "Ti", "Ti", "Ti", "Ti", "Ti", "Ti", "Ti", "Pd", "Pd", "Pd", "Pd", "Pd", "Pd", "Pd", "Pd"], "cartesian_positions_angstrom": [[-0.823, 5.07, -16.581], [-5.352, 7.014, -16.576], [1.318, 9.497, -16.572], [2.09, 6.156, -16.544], [-2.265, 8.532, -16.534], [-3.153, 11.425, -16.475], [-4.42, 4.136, -16.418], [-0.093, 1.832, -16.437], [-0.018, 7.455, -15.512], [3.379, 8.222, -15.438], [-4.528, 9.249, -15.403], [-6.712, 4.962, -15.339], [-3.017, 6.232, -15.352], [-0.873, 10.644, -15.337], [1.208, 3.9, -15.32], [-2.138, 3.018, -15.242], [-0.889, 5.227, -13.903], [-5.271, 6.907, -13.883], [1.62, 9.56, -13.865], [1.762, 6.437, -13.743], [-3.502, 11.029, -13.731], [-1.87, 8.484, -13.689], [-4.177, 4.436, -13.539], [0.041, 2.299, -13.302], [-0.691, 10.821, -12.767], [-6.836, 4.693, -12.669], [3.741, 8.457, -12.613], [1.753, 4.16, -12.477], [-4.423, 8.843, -12.485], [-3.139, 6.745, -11.877], [-2.637, 2.098, -11.698], [-5.462, 10.788, -11.398], [-5.658, 6.59, -11.327], [-2.88, 11.055, -11.285], [-2.261, 4.5, -10.369], [-2.294, 8.652, -10.08], [2.294, 8.65, -10.088], [2.215, 4.426, -9.843], [-6.541, 4.464, -9.847], [-0.164, 4.416, -8.618], [-0.006, 8.658, -8.616], [-4.229, 4.316, -8.533], [-4.327, 8.729, -8.353], [-0.036, 0.119, -8.398], [-4.354, 2.112, -7.017], [-4.356, 6.48, -6.926], [-4.363, 10.984, -6.92], [-0.019, 2.31, -6.936], [-0.013, 6.545, -6.991], [2.185, 6.555, -5.408], [-2.185, 2.185, -5.408], [-2.185, 6.555, -5.408], [-2.185, 10.925, -5.408], [-6.555, 6.555, -5.408], [2.185, 8.74, -3.863], [-2.185, 4.37, -3.863], [-2.185, 8.74, -3.863], [-6.555, 4.37, -3.863], [2.185, 4.37, -3.863], [-4.37, 8.74, -2.318], [0.0, 0.0, -2.318], [0.0, 4.37, -2.318], [0.0, 8.74, -2.318], [-4.37, 4.37, -2.318], [-4.37, 10.925, -0.772], [0.0, 2.185, -0.772], [0.0, 6.555, -0.772], [-4.37, 2.185, -0.772], [-4.37, 6.555, -0.772], [-2.185, 6.555, 0.772], [-2.185, 10.925, 0.772], [-6.555, 6.555, 0.772], [2.185, 6.555, 0.772], [-2.185, 2.185, 0.772], [-2.185, 8.74, 2.318], [-6.555, 4.37, 2.318], [2.185, 4.37, 2.318], [2.185, 8.74, 2.318], [-2.185, 4.37, 2.318], [0.0, 4.37, 3.863], [0.0, 8.74, 3.863], [-4.37, 4.37, 3.863], [-4.37, 8.74, 3.863], [-4.37, 13.11, 3.863], [0.0, 6.555, 5.408], [-4.37, 2.185, 5.408], [-4.37, 6.555, 5.408], [-4.37, 10.925, 5.408], [0.0, 2.185, 5.408], [-6.558, 6.556, 6.975], [2.21, 6.542, 6.987], [-2.152, 2.152, 6.912], [-2.223, 6.63, 6.936], [-2.21, 10.938, 6.97], [-2.168, 4.372, 8.397], [2.495, 8.753, 8.492], [-2.474, 8.77, 8.52], [-6.684, 4.378, 8.537], [-6.426, 8.719, 8.537], [0.01, 8.767, 9.369], [-4.343, 4.262, 9.951], [0.035, 4.397, 9.996], [-4.513, 12.582, 10.757], [-4.068, 9.424, 10.81], [-1.942, 3.066, 10.891], [-6.472, 5.067, 11.195], [0.399, 6.937, 11.258], [-6.457, 8.208, 11.241], [-0.218, 10.585, 11.309], [0.214, 2.028, 12.138], [-4.374, 6.901, 12.173], [3.018, 6.434, 12.216], [-2.864, 11.241, 12.248], [2.054, 9.217, 12.353], [-1.912, 8.417, 12.416], [-3.965, 4.238, 12.443], [-0.346, 4.744, 12.495], [-1.925, 2.871, 13.831], [3.962, 8.244, 13.868], [-3.824, 9.43, 13.892], [-6.102, 4.97, 13.883], [-2.358, 6.026, 13.918], [1.853, 4.001, 13.894], [0.599, 7.253, 13.948], [-0.491, 10.393, 13.988], [0.444, 1.873, 14.96], [-4.718, 7.081, 14.984], [2.692, 6.197, 15.05], [-2.564, 11.504, 15.06], [1.792, 9.333, 15.098], [-1.68, 8.324, 15.138], [-3.969, 4.025, 15.136], [-0.294, 4.906, 15.166], [-6.172, 5.125, 16.519], [-1.746, 2.909, 16.531], [-3.906, 9.41, 16.547], [0.494, 7.252, 16.61], [1.911, 3.825, 16.526], [-2.533, 6.021, 16.561], [4.02, 8.278, 16.532], [-0.37, 10.429, 16.612], [0.483, 1.815, 17.708], [-3.888, 3.982, 17.784], [2.71, 6.146, 17.77], [-1.672, 8.343, 17.807], [-4.751, 7.117, 17.726], [-0.372, 4.957, 17.789], [-2.608, 11.517, 17.757], [1.802, 9.346, 17.772], [-6.233, 5.091, 19.249], [-1.833, 2.964, 19.248], [-4.029, 9.476, 19.284], [0.372, 7.332, 19.326], [-6.793, 8.13, 19.262], [-2.402, 6.016, 19.292], [-4.646, 12.494, 19.271], [-0.223, 10.344, 19.317], [0.515, 1.75, 20.768], [-3.839, 3.984, 20.788], [2.709, 6.124, 20.838], [-1.629, 8.351, 20.85], [-4.758, 7.064, 20.776], [-0.348, 5.002, 20.771], [-2.575, 11.438, 20.764], [1.837, 9.331, 20.784], [-6.116, 4.973, 21.983], [-1.657, 2.949, 21.957], [-3.943, 9.28, 22.022], [0.515, 7.35, 22.066], [1.86, 3.796, 21.993], [-2.49, 6.096, 22.018], [4.064, 8.144, 22.001], [-0.276, 10.447, 22.037]]}, "structure_relaxed_in_r2scan": {"lattice_angstrom": [[4.37, 8.74, 0.0], [-8.74, 4.37, 0.0], [-1.59, -4.44, 39.967]], "species": ["Pd", "Pd", "Pd", "Pd", "Pd", "Pd", "Pd", "Pd", "Ti", "Ti", "Ti", "Ti", "Ti", "Ti", "Ti", "Ti", "Pd", "Pd", "Pd", "Sb", "Pd", "Sb", "Sb", "Sb", "Pd", "Pd", "Al", "Pd", "Al", "Pd", "Al", "Pd", "Al", "Al", "Sb", "Sb", "Sb", "Sb", "Sb", "Al", "Al", "Al", "Al", "Al", "Sb", "Sb", "Sb", "Sb", "Sb", "Al", "Al", "Al", "Al", "Al", "Sb", "Sb", "Sb", "Sb", "Sb", "Al", "Al", "Al", "Al", "Al", "Sb", "Sb", "Sb", "Sb", "Sb", "Al", "Al", "Al", "Al", "Al", "Sb", "Sb", "Sb", "Sb", "Sb", "Al", "Al", "Al", "Al", "Al", "Sb", "Sb", "Sb", "Sb", "Sb", "Al", "Al", "Al", "Al", "Al", "Sb", "Sb", "Sb", "Sb", "Sb", "Al", "Al", "Al", "Al", "Al", "Pd", "Pd", "Sb", "Pd", "Sb", "Sb", "Sb", "Pd", "Pd", "Pd", "Pd", "Pd", "Pd", "Ti", "Ti", "Ti", "Ti", "Ti", "Ti", "Ti", "Ti", "Pd", "Pd", "Pd", "Pd", "Pd", "Pd", "Pd", "Pd", "Pd", "Pd", "Pd", "Pd", "Pd", "Pd", "Pd", "Pd", "Ti", "Ti", "Ti", "Ti", "Ti", "Ti", "Ti", "Ti", "Pd", "Pd", "Pd", "Pd", "Pd", "Pd", "Pd", "Pd", "Ti", "Ti", "Ti", "Ti", "Ti", "Ti", "Ti", "Ti", "Pd", "Pd", "Pd", "Pd", "Pd", "Pd", "Pd", "Pd"], "cartesian_positions_angstrom": [[-0.85, 5.052, -16.594], [-5.366, 7.013, -16.563], [1.311, 9.448, -16.584], [2.081, 6.16, -16.53], [-2.292, 8.523, -16.519], [-3.135, 11.427, -16.458], [-4.449, 4.095, -16.425], [-0.089, 1.849, -16.439], [-0.08, 7.447, -15.465], [3.374, 8.256, -15.381], [-4.547, 9.25, -15.36], [-6.732, 4.979, -15.304], [-3.025, 6.226, -15.324], [-0.875, 10.617, -15.298], [1.19, 3.921, -15.291], [-2.152, 2.979, -15.211], [-0.853, 5.24, -13.908], [-5.275, 6.903, -13.866], [1.552, 9.551, -13.886], [1.732, 6.48, -13.739], [-3.515, 11.006, -13.73], [-1.889, 8.482, -13.65], [-4.208, 4.409, -13.602], [0.057, 2.323, -13.242], [-0.696, 10.84, -12.678], [-6.83, 4.673, -12.652], [3.725, 8.467, -12.624], [1.744, 4.198, -12.452], [-4.438, 8.834, -12.463], [-3.162, 6.742, -11.838], [-2.556, 2.094, -11.736], [-5.422, 10.813, -11.37], [-5.685, 6.602, -11.304], [-2.904, 11.071, -11.264], [-2.257, 4.491, -10.385], [-2.258, 8.668, -10.106], [2.305, 8.67, -10.097], [2.223, 4.427, -9.833], [-6.526, 4.467, -9.829], [-0.166, 4.413, -8.624], [0.011, 8.642, -8.62], [-4.202, 4.312, -8.535], [-4.299, 8.733, -8.383], [-0.031, 0.114, -8.401], [-4.354, 2.107, -7.015], [-4.347, 6.49, -6.933], [-4.364, 10.973, -6.925], [-0.021, 2.304, -6.936], [-0.016, 6.536, -6.982], [2.185, 6.555, -5.408], [-2.185, 2.185, -5.408], [-2.185, 6.555, -5.408], [-2.185, 10.925, -5.408], [-6.555, 6.555, -5.408], [2.185, 8.74, -3.863], [-2.185, 4.37, -3.863], [-2.185, 8.74, -3.863], [-6.555, 4.37, -3.863], [2.185, 4.37, -3.863], [-4.37, 8.74, -2.318], [0.0, 0.0, -2.318], [0.0, 4.37, -2.318], [0.0, 8.74, -2.318], [-4.37, 4.37, -2.318], [-4.37, 10.925, -0.772], [0.0, 2.185, -0.772], [0.0, 6.555, -0.772], [-4.37, 2.185, -0.772], [-4.37, 6.555, -0.772], [-2.185, 6.555, 0.772], [-2.185, 10.925, 0.772], [-6.555, 6.555, 0.772], [2.185, 6.555, 0.772], [-2.185, 2.185, 0.772], [-2.185, 8.74, 2.318], [-6.555, 4.37, 2.318], [2.185, 4.37, 2.318], [2.185, 8.74, 2.318], [-2.185, 4.37, 2.318], [0.0, 4.37, 3.863], [0.0, 8.74, 3.863], [-4.37, 4.37, 3.863], [-4.37, 8.74, 3.863], [-4.37, 13.11, 3.863], [0.0, 6.555, 5.408], [-4.37, 2.185, 5.408], [-4.37, 6.555, 5.408], [-4.37, 10.925, 5.408], [0.0, 2.185, 5.408], [-6.56, 6.564, 6.984], [2.207, 6.558, 6.993], [-2.153, 2.158, 6.912], [-2.216, 6.621, 6.936], [-2.205, 10.925, 6.979], [-2.181, 4.364, 8.425], [2.499, 8.768, 8.505], [-2.472, 8.758, 8.536], [-6.708, 4.381, 8.54], [-6.427, 8.732, 8.548], [0.018, 8.775, 9.368], [-4.374, 4.259, 9.922], [0.036, 4.435, 9.992], [-4.474, 12.591, 10.737], [-4.109, 9.402, 10.8], [-1.898, 3.066, 10.95], [-6.448, 5.042, 11.224], [0.436, 6.956, 11.249], [-6.482, 8.24, 11.274], [-0.276, 10.62, 11.283], [0.232, 2.013, 12.191], [-4.38, 6.895, 12.212], [3.013, 6.48, 12.198], [-2.869, 11.195, 12.229], [1.976, 9.23, 12.405], [-1.903, 8.399, 12.448], [-3.955, 4.228, 12.419], [-0.334, 4.779, 12.498], [-1.912, 2.904, 13.829], [3.952, 8.243, 13.856], [-3.834, 9.433, 13.884], [-6.085, 4.905, 13.868], [-2.366, 6.016, 13.922], [1.839, 4.042, 13.88], [0.58, 7.259, 13.933], [-0.477, 10.369, 13.964], [0.436, 1.871, 14.974], [-4.724, 7.067, 14.983], [2.688, 6.203, 15.044], [-2.568, 11.478, 15.049], [1.816, 9.326, 15.122], [-1.693, 8.334, 15.157], [-3.966, 4.03, 15.131], [-0.288, 4.899, 15.176], [-6.183, 5.107, 16.514], [-1.75, 2.91, 16.534], [-3.922, 9.403, 16.539], [0.502, 7.244, 16.605], [1.92, 3.828, 16.529], [-2.534, 6.014, 16.567], [4.033, 8.271, 16.527], [-0.377, 10.436, 16.601], [0.499, 1.816, 17.714], [-3.879, 3.974, 17.777], [2.714, 6.148, 17.769], [-1.664, 8.327, 17.8], [-4.767, 7.113, 17.73], [-0.383, 4.956, 17.786], [-2.615, 11.509, 17.749], [1.796, 9.361, 17.763], [-6.226, 5.093, 19.239], [-1.828, 2.97, 19.239], [-4.026, 9.471, 19.271], [0.378, 7.33, 19.312], [-6.784, 8.129, 19.255], [-2.41, 6.006, 19.285], [-4.638, 12.49, 19.255], [-0.215, 10.362, 19.302], [0.525, 1.752, 20.738], [-3.832, 3.966, 20.763], [2.725, 6.113, 20.812], [-1.624, 8.346, 20.808], [-4.76, 7.064, 20.755], [-0.357, 5.006, 20.75], [-2.59, 11.443, 20.747], [1.819, 9.328, 20.755], [-6.121, 4.971, 21.962], [-1.655, 2.937, 21.928], [-3.937, 9.272, 21.992], [0.497, 7.337, 22.034], [1.871, 3.787, 21.971], [-2.491, 6.09, 21.996], [4.056, 8.158, 21.969], [-0.297, 10.45, 22.014]]}}], "notes_on_the_results": {"notes": ["in 2 of its 3 cells the two crystals have mixed, so the interface isn't abrupt: the barrier there is that of the mixed layer found, and not of the contact's own crystal and face, and the interface energy includes the heat of that reaction, as far as this thin cell and short search let it go", "the search could add or remove atoms at the chemical potentials given, as if from a reservoir, and the interface energy includes what that gained; had the two crystals been their only source, with pure elements left over, the same cells would give 0.74 J/m², or less if those elements reacted in turn"]}, "run_times": ["structure search with the learned potential PET-MAD, 3 runs (79 to 173 atoms): 460 to 986 s each on 16 vCPUs (AMD EPYC, Intel Xeon).", "r²SCAN relaxation in our DFT code, 3 runs (79 to 173 atoms): 153 to 241 s each on 16 vCPUs (Intel Xeon).", "r²SCAN single point in our DFT code (156 atoms): 339 s on 60 vCPUs (AMD EPYC).", "r²SCAN single point in our DFT code (79 atoms): 62 s on 16 vCPUs (AMD EPYC).", "r²SCAN single point in our DFT code (173 atoms): 185 s on 60 vCPUs (AMD EPYC)."]}